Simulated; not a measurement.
{"formula": "Sr2PdP", "space_group": "P2_1/m", "property": "relaxed structure and formation energy", "method": {"name": "r²SCAN+rVV10", "program": "dft"}, "notes": ["A learned potential took the relaxation's first steps, and DFT finished it. No distortion of lower symmetry was looked for, except any that an order of spins or orbitals brings, so the crystal may be unstable against one.", "The hull is built from a list of measured and predicted phases of these elements, in the same method. Most of those were relaxed by a learned potential and then loosely by DFT, which in a few left the potential's cell as it was.", "In our tests the cohesive energies of 22 transition metals missed by 0.4 eV per atom on average, and a compound carries its elements' errors in proportion.", "The states at the Fermi level are averaged over about 0.1 eV.", "A label such as Sr1 counts that element's sites, in the structure's order.", "Our list of phases has no other structure of this formula, so none was compared."], "caution": "Some of these results are doubtful; see the notes after them.", "structure": {"cell": {"a": 5.929, "b": 4.441, "c": 8.467, "beta": 108.26}, "sites": [["Sr", "2e", 0.2075, 0.25, 0.4203], ["Sr", "2e", 0.7105, 0.25, 0.9368], ["Pd", "2e", 0.185, 0.25, 0.7701], ["P", "2e", 0.6591, 0.25, 0.2891]], "relaxed_in": "r²SCAN+rVV10", "before_relaxation": {"source": "a calculated one from the Alexandria database", "space_group": "P2_1/m", "cell": {"a": 5.979, "b": 4.474, "c": 8.561, "beta": 107.92}, "sites": [["Sr", "2e", 0.2088, 0.25, 0.4212], ["Sr", "2e", 0.7111, 0.25, 0.9364], ["Pd", "2e", 0.183, 0.25, 0.7708], ["P", "2e", 0.6635, 0.25, 0.2885]]}}, "values": {"formation_energy_eV_per_atom": -0.912, "energy_above_hull_meV_per_atom": 127, "cohesive_energy_eV_per_atom": 3.88, "band_gap_eV": 0.0, "states_at_fermi_level_per_eV_per_atom": 0.6, "unenhanced_sommerfeld_coefficient_mJ_per_K2_per_mol_of_atoms": 1.41, "density_g_per_cm3": 4.9, "volume_Å3_per_atom": 26.47, "magnetic_order": "ferromagnetic", "kind_of_order_is_decided_in_this_method": false, "net_moment_μB_per_formula_unit": 0.12, "dimensions_of_bonding": 3, "is_polar": false, "nearest_neighbours_Å": {"Pd–P": 2.52, "Sr–Pd": 2.99}, "neighbours": {"Sr1": "3 Pd (1 at 3.01 and 2 at 3.25 Å), 4 P (1 at 3.09, 1 at 3.20 and 2 at 3.22 Å) and 6 Sr (2 at 3.86, 2 at 3.90 and 2 at 3.98 Å)", "Sr2": "4 Pd (1 at 2.99, 2 at 3.24 and 1 at 3.52 Å), 3 P (1 at 3.09 and 2 at 3.28 Å) and 6 Sr (2 at 3.74, 2 at 3.90 and 2 at 3.94 Å)", "Pd": "2 P at 2.52 Å (124° apart) and 7 Sr at 2.99 to 3.52 Å", "P": "2 Pd at 2.52 Å (124° apart) and 7 Sr at 3.09 to 3.28 Å"}, "lowest_mixture_of_other_formulas": [{"formula": "Sr3P2", "space_group": "I-42d", "share_of_atoms": 0.625, "formation_energy_eV_per_atom": -1.271, "structure_is_from": "the Materials Project"}, {"formula": "SrPd2", "space_group": "Fd-3m", "share_of_atoms": 0.375, "formation_energy_eV_per_atom": -0.652, "structure_is_from": "the Materials Project"}], "energy_above_that_mixture_meV_per_atom": 127}, "notes_on_the_results": {"notes": ["Through its 4 P, Sr1 shares edges with 5 Sr, and corners with 14 Sr (Sr–P–Sr 74 to 151°). Through its 3 P, Sr2 shares edges with 3 Sr, and corners with 12 Sr (Sr–P–Sr 74 to 151°). That count leaves out Pd.", "The formation energy is relative to fcc Sr (ferromagnetic in r²SCAN+rVV10, unlike the real metal; the moments lower that metal by about 8 meV per Sr atom), fcc Pd (ferromagnetic in r²SCAN+rVV10, unlike the real metal; the moments lower that metal by about 10 meV per Pd atom) and black P (measured enthalpies usually start from red P or else from white P, which lies higher).", "The magnetic order is undecided, since no order with opposed spins was tried. DFT often gives a metal weak moments that the real one lacks, so this one's may not be real."], "on_the_method": {"known_error": "On compounds with a large volume per atom in our tests, it missed measured formation enthalpies by 0.06 eV per atom and volumes by 1.7% on average. Its competing phases and elements may have used any of our builds. Put on one zero, their energies agreed within 0.13 meV per atom in nine of ten, but about one magnetic run in fifty ended in another state."}}, "run_times": {"relaxation_and_ground_state": ["The learned potential PET-MAD, first guess at the structure, which DFT may not use (8 atoms): 14 s on 4 vCPUs (Intel Xeon).", "r²SCAN+rVV10 single point, 2 runs (8 atoms): 8 s (168 k-points, light settings) and 10 s (50 k-points, spin-polarised) on 4 vCPUs (AMD EPYC).", "r²SCAN+rVV10 single point, 3 runs (8 atoms, spin-polarised): from 4 s (168 k-points, light settings) to 19 s (420 k-points) on 16 vCPUs (AMD EPYC), summing to 30 s.", "r²SCAN+rVV10 relaxation, 2 runs (8 atoms, 200 k-points, spin-polarised, 5 steps): 16 to 37 s each on 16 vCPUs.", "r²SCAN+rVV10 single point with band energies (8 atoms, 420 k-points, bands at 306 k-points, spin-polarised): 20 s on 16 vCPUs (AMD EPYC).", "Together these used 30 vCPU-minutes."]}}